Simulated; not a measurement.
{"title": "On HfF₄(100), SiCl₄ hands one Cl to one Hf atom that has 1 already, and leaves with one of the surface's halogen atoms", "sort": "barrier of a ligand exchange", "process": "A model of a step in thermal atomic layer etching. Materials and reagents are varied systematically, so this pair needn't be a known or workable etch.", "equation": "F* + SiCl₄ → Cl* + SiFCl₃", "notation": "A star marks what is bound to the surface. Each gas is the one written molecule, though some would condense or form dimers, as those of Al and Ga do strongly.", "surface": "HfF₄(100). The reacting atom is one of the top Hf atoms, chosen for its low coordination. Before any exchange it has 6 F as neighbours, of which 1 F is terminal. Only paths that hand the ligand to that atom were searched. It already carries 1 Cl in place of as many of the surface's F, in the lowest form that a search with the potential and DFT's relaxations found.", "series": [{"series": "On fluorides and fluorinated surfaces, SiCl₄ hands one Cl to a metal atom that has 1 already, and leaves with one of the surface's halogen atoms", "what_changes": "the surface", "here": "HfF₄(100)"}, {"series": "On HfF₄(100), a reagent hands one Cl to one Hf atom that has 1 already, and leaves with one of the surface's halogen atoms", "what_changes": "the reagent", "here": "SiCl₄"}, {"series": "On HfF₄(100), SiCl₄ hands one Cl after another to one Hf atom", "what_changes": "the number that the atom has already", "here": 1}], "method": {"slab": "The slab was cut from the crystal, at r²SCAN+rVV10's lattice, as a stoichiometric and nonpolar one whose ending the learned potential PET-MAD chose. Both its sides were relaxed in r²SCAN+rVV10 before its lowest atoms were held. For this record DFT relaxed all but the 54 held atoms of the slab's 160 (Hf₃₂ClF₁₂₇), in a periodic cell of 12.51 by 12.51 Å at 104° (1.52 nm²) that is 30 Å high.", "dft": "Plane-wave PAW DFT, with a cutoff of 570 eV (around which the plane waves fade out), the Γ point alone, Gaussian smearing of 0.02 eV and a dipole correction. Each gas is one molecule in a box, at the same cutoff. Structures were converged on r²SCAN+rVV10's own forces, to 0.03 eV/Å unless a doubt says otherwise, by our optimiser, in which a learned potential only chooses the next point. Each energy is then a single point with a search for lower electronic states, magnetic ones included. The values in HSE06-D3(BJ), rev-vdW-DF2, RPBE and ωB97M-V are such single points on r²SCAN+rVV10's structures, and not those methods' own minima or saddles. RPBE has no dispersion term, so can put a state that dispersion binds, as it does a large adsorbed molecule, far too high.", "search": "Paths were searched with the potential PET-MAD (PET-MAD-S 1.6, learned from r²SCAN without spin), with D3(BJ) added. From 64 choices of reacting atoms it relaxed 196 poses with the bonds half made, tried to climb from 32 of them to saddles, and drove the bonds from 20 other starts, and found 43 paths, repeats included. The choices were of these sorts: Si goes to a terminal F that isn't bonded to that Hf atom; Si goes to a bridging F of the same Hf atom; Si goes to a bridging F that isn't bonded to that Hf atom. 7 of the lowest paths were then tried in DFT. The record gives one that runs downhill from the gas if there is one, and otherwise the lowest, preferring those without side reactions. Each saddle has a negative curvature in DFT, and was followed down on both sides. A lower path, or another reaction altogether, may exist. Any barrier between the gas and the path's start wasn't searched for in DFT. Where a path's products lie above its saddle, it was ranked mostly by their energy in the potential. The potential also searched for deeper bound states, from about 30 starts in which the ligand had already passed. In r²SCAN+rVV10, none had a rise to the products over 0.1 eV above the path's largest.", "zero_point_terms": "They are harmonic, from the vibrations of 14 atoms at and around the reacting bonds, with all the others held.", "warnings": "The optimiser's points go through the program's interface for dynamics, which can warn of a trajectory's energy whenever the search jumps to an unrelated structure. A real change of electronic state at a given structure shows against its single point, and is then listed as a doubt."}, "known_errors": ["This sort missed our check against the temperatures at which chlorosilanes begin to exchange Cl for F on fluoride powders, which tests only an order. Over 14 cases, the path's highest point over the free reagent in r²SCAN+rVV10 put 16 of 22 like pairs (73%) in the measured order, where the mark was 75% and chance gives 50%. No other reagent or sort of surface was tested. Si(CH₃)₄, which doesn't react, lay above SiCl₄ on 5 of the 5 fluorides that have both values, where the mark was 5 of 6. No single step's measured barrier was found.", "A search with twice the effort and another seed led DFT to a highest saddle or a product over 0.1 eV lower in 8 of 28 repeated cases (by up to 1.19 eV), and to another sort of outcome in 3. On bare oxides alone, it found a lower one in 4 of 7. A finer k-mesh changed 14 cases' energies by 0.003 eV on average (0.4% of their mean size), and by at most 0.01.", "Molecules and crystals passed our check of the changes between like cases, against measured or tabulated enthalpies, which include the vibrations that these energies lack. r²SCAN+rVV10's mean errors, with their shares of the enthalpies' mean size, were 0.17 eV (5%) for 19 sublimations of halides, 0.10 eV (9%) for 13 gaseous dimers and adducts, 0.31 eV (33%) for 9 gas reactions that each exchange two to four F for Cl (half of it from InF₃ alone) and 0.33 eV (35%) for 4 reactions that form gaseous acetylacetonates. In the first two groups its values mostly lie above the enthalpies. On r²SCAN+rVV10's structures the four shares were 4, 8, 50 and 52% in HSE06-D3(BJ); 11, 10, 39 and 46% in rev-vdW-DF2; 43, 42, 41 and 53% in RPBE; 4, 5, 35 and 24% in ωB97M-V.", "Energies are electronic ones, extrapolated to no smearing, with no zero-point, thermal or entropy terms and no spin–orbit coupling. They hold for this slab and coverage, and the slab's size wasn't varied for this case."], "reacting_bonds": {"site_and_mechanism": "Si goes to a terminal F that isn't bonded to that Hf atom", "bonds_to_form": ["Cl162–Hf30", "Si161–F141"], "bonds_to_break": ["Si161–Cl162"]}, "outcome": "One saddle was found on the path.", "values": [{"quantity": "barrier", "definition": "The energy of the saddle less that of the path's start.", "eV": {"r²SCAN+rVV10": 0.86, "HSE06-D3(BJ)": 0.9, "rev-vdW-DF2": 0.9, "RPBE": 1.14, "ωB97M-V": 0.88}, "agreement": "The slab's 4 methods with dispersion span 0.04 eV, or 5% of r²SCAN+rVV10's value.", "zero_point_term_to_add_eV": {"r²SCAN+rVV10": 0.0}}, {"quantity": "saddle's energy from the gas", "definition": "The energy of the saddle less that of the reactants apart. It's negative where the saddle lies below the gas's level.", "eV": {"r²SCAN+rVV10": 0.28, "HSE06-D3(BJ)": 0.32, "rev-vdW-DF2": 0.52, "RPBE": 1.8, "ωB97M-V": 0.27}, "agreement": "The slab's 4 methods with dispersion agree on the sign, and span 0.25 eV, or 89% of r²SCAN+rVV10's value. RPBE, without dispersion, has the same sign as r²SCAN+rVV10.", "zero_point_term_to_add_eV": {"r²SCAN+rVV10": 0.02}}, {"quantity": "reverse barrier", "definition": "The energy of the saddle less that of the path's end.", "eV": {"r²SCAN+rVV10": 0.8, "HSE06-D3(BJ)": 0.78, "rev-vdW-DF2": 0.72, "RPBE": 0.87, "ωB97M-V": 0.84}, "agreement": "The slab's 4 methods with dispersion span 0.12 eV, or 15% of r²SCAN+rVV10's value.", "zero_point_term_to_add_eV": {"r²SCAN+rVV10": -0.02}}, {"quantity": "largest rise", "definition": "Each method's own largest rise from one state to a later one, between the reactants and the products, among the states that it calculated. In r²SCAN+rVV10 it's from the path's start to the saddle.", "eV": {"r²SCAN+rVV10": 0.86, "HSE06-D3(BJ)": 0.9, "rev-vdW-DF2": 0.9, "RPBE": 1.8, "ωB97M-V": 0.88}, "agreement": "The slab's 4 methods with dispersion span 0.04 eV, or 5% of r²SCAN+rVV10's value.", "zero_point_term_to_add_eV": {"r²SCAN+rVV10": 0.0}}, {"quantity": "adsorption energy", "definition": "The energy of the path's start less that of the reactants apart. It's negative where the gas binds, before it reacts. Only places near the reacting sites were searched.", "eV": {"r²SCAN+rVV10": -0.59, "HSE06-D3(BJ)": -0.58, "rev-vdW-DF2": -0.38, "RPBE": 0.66, "ωB97M-V": -0.62}, "agreement": "The slab's 4 methods with dispersion agree on the sign, and span 0.24 eV, or 41% of r²SCAN+rVV10's value. RPBE, without dispersion, has the opposite sign to r²SCAN+rVV10.", "zero_point_term_to_add_eV": {"r²SCAN+rVV10": 0.03}}, {"quantity": "reaction energy", "definition": "The energy of the products apart less that of the reactants apart. It's negative where the step releases energy. The surface after was relaxed from this path's end, and may not be in its lowest form.", "eV": {"r²SCAN+rVV10": -0.01, "HSE06-D3(BJ)": 0.05, "rev-vdW-DF2": 0.13, "RPBE": 0.48, "ωB97M-V": -0.05}, "agreement": "The slab's 4 methods with dispersion disagree on the sign, and span 0.18 eV.", "zero_point_term_to_add_eV": {"r²SCAN+rVV10": 0.02}}, {"quantity": "reaction energy before anything leaves", "definition": "The energy of the path's end less that of the reactants apart.", "eV": {"r²SCAN+rVV10": -0.53, "HSE06-D3(BJ)": -0.46, "rev-vdW-DF2": -0.2, "RPBE": 0.93, "ωB97M-V": -0.57}, "agreement": "The slab's 4 methods with dispersion agree on the sign, and span 0.37 eV, or 70% of r²SCAN+rVV10's value. RPBE, without dispersion, has the opposite sign to r²SCAN+rVV10.", "zero_point_term_to_add_eV": {"r²SCAN+rVV10": 0.04}}, {"quantity": "desorption energy of what leaves", "definition": "The energy of the products apart less that of the path's end. It includes the surface's relaxation afterwards, and no barrier to it was searched for.", "eV": {"r²SCAN+rVV10": 0.52, "HSE06-D3(BJ)": 0.5, "rev-vdW-DF2": 0.32, "RPBE": -0.45, "ωB97M-V": 0.52}, "agreement": "The slab's 4 methods with dispersion agree on the sign, and span 0.20 eV, or 38% of r²SCAN+rVV10's value. RPBE, without dispersion, has the opposite sign to r²SCAN+rVV10.", "zero_point_term_to_add_eV": {"r²SCAN+rVV10": -0.02}}, {"quantity": "reaction energy once the surface has settled", "definition": "The same equation's energy, with the surface after in the lowest form that a separate search found for the ligand on that atom. It was relaxed by DFT, at a cutoff of 570 eV throughout, and no path to it was calculated. This record's doubts don't cover that form.", "eV": {"r²SCAN+rVV10": -0.18, "rev-vdW-DF2": -0.08, "RPBE": 0.15, "HSE06-D3(BJ)": -0.17, "ωB97M-V": -0.21}, "agreement": "The slab's 4 methods with dispersion agree on the sign, and span 0.13 eV, or 72% of r²SCAN+rVV10's value. RPBE, without dispersion, has the opposite sign to r²SCAN+rVV10."}], "rate_constants": {"about": "log₁₀ of rates in s⁻¹ over one saddle at one site, by harmonic transition-state theory. Each takes its method's energies, and r²SCAN+rVV10's quantum vibrations of the atoms that the zero-point terms cover, with those under 50 cm⁻¹ raised to that. The spread is that of the methods with dispersion. It isn't the whole error, since tunnelling, other paths, anharmonic motion and the other atoms' entropy are left out. None is given where a barrier is too low for the theory, or from a molecule that the method binds by under 3kT. They haven't been checked against measurements, and aren't rates of growth or etching.", "tables": [{"of": "From the gas over the saddle. It's for a free site and an ideal gas at 1 Torr, and holds while adsorbed molecules mostly desorb again. None is given where they would mostly fill the site.", "rates": [{"celsius": 150, "log10_per_second": {"r²SCAN+rVV10": -3.9, "HSE06-D3(BJ)": -4.5, "rev-vdW-DF2": -6.8, "RPBE": -22.1, "ωB97M-V": -3.8}, "spread_in_decades": 3.0}, {"celsius": 250, "log10_per_second": {"r²SCAN+rVV10": -3.1, "HSE06-D3(BJ)": -3.6, "rev-vdW-DF2": -5.5, "RPBE": -17.8, "ωB97M-V": -3.0}, "spread_in_decades": 2.5}, {"celsius": 350, "log10_per_second": {"r²SCAN+rVV10": -2.6, "HSE06-D3(BJ)": -2.9, "rev-vdW-DF2": -4.5, "RPBE": -14.9, "ωB97M-V": -2.5}, "spread_in_decades": 2.0}]}, {"of": "From the path's start over the saddle. The molecule can desorb instead, so this doesn't rank gases by how readily they react.", "rates": [{"celsius": 150, "log10_per_second": {"r²SCAN+rVV10": 1.3, "HSE06-D3(BJ)": 0.9, "rev-vdW-DF2": 0.9, "RPBE": null, "ωB97M-V": 1.1}, "spread_in_decades": 0.4}, {"celsius": 250, "log10_per_second": {"r²SCAN+rVV10": 3.2, "HSE06-D3(BJ)": 2.9, "rev-vdW-DF2": 2.9, "RPBE": null, "ωB97M-V": 3.0}, "spread_in_decades": 0.3}, {"celsius": 350, "log10_per_second": {"r²SCAN+rVV10": 4.6, "HSE06-D3(BJ)": 4.3, "rev-vdW-DF2": 4.3, "RPBE": null, "ωB97M-V": 4.4}, "spread_in_decades": 0.3}]}, {"of": "Backwards from the path's end over the saddle. The molecule can desorb instead, so this doesn't rank gases by how readily they react.", "rates": [{"celsius": 150, "log10_per_second": {"r²SCAN+rVV10": 2.6, "HSE06-D3(BJ)": 2.9, "rev-vdW-DF2": 3.7, "RPBE": null, "ωB97M-V": 2.2}, "spread_in_decades": 1.5}, {"celsius": 250, "log10_per_second": {"r²SCAN+rVV10": 4.4, "HSE06-D3(BJ)": 4.7, "rev-vdW-DF2": 5.3, "RPBE": null, "ωB97M-V": 4.1}, "spread_in_decades": 1.2}, {"celsius": 350, "log10_per_second": {"r²SCAN+rVV10": 5.6, "HSE06-D3(BJ)": 5.9, "rev-vdW-DF2": 6.3, "RPBE": null, "ωB97M-V": 5.4}, "spread_in_decades": 0.9}]}]}, "states": {"about": "All of these are r²SCAN+rVV10's, unless a key names another method. An atom's number is its place in the cell, and a bonded neighbour is any atom within about 1.3 times the sum of the covalent radii, which at a saddle can be a mere contact. Energies count from the surface before the step, with any arriving gas far away. An imaginary wavenumber is from DFT's curvature along a direction that the optimiser's model gave, so its size is a lower limit. A slab's gap and edges are those of the whole thin slab at its k-points, surface states and underside included, so they aren't the material's own. Where a molecule has no bound empty level, its LUMO is a state of its box. The dipole is the whole cell's, and is positive where its positive end is on top.", "in_order": [{"state": "the surface before the step", "is": "a minimum", "bonded_neighbours_Å": {"Hf30": "F128 2.00, F134 2.02, F117 2.02, F139 2.04, F109 2.10, Cl160 2.30", "F141": "Hf21 1.88"}, "bader_charges_e": {"Hf30": 2.82, "F141": -0.67}, "gap_eV": {"r²SCAN+rVV10": 4.68, "HSE06-D3(BJ)": 5.78}, "band_edges_from_the_vacuum_eV": {"r²SCAN+rVV10": {"highest_filled": -9.41, "lowest_empty": -4.72}, "HSE06-D3(BJ)": {"highest_filled": -10.09, "lowest_empty": -4.32}}, "dipole_e_Å": 0.05}, {"state": "the arriving gas", "is": "a molecule of SiCl₄", "lengths_Å": {"Si161–Cl162": 2.02}, "bonded_neighbours_Å": {"Si161": "Cl165 2.02, Cl162 2.02, Cl163 2.02, Cl164 2.02", "Cl162": "Si161 2.02"}, "bader_charges_e": {"Si161": 3.03, "Cl162": -0.76}, "homo_lumo_gap_eV": {"r²SCAN+rVV10": 7.08, "HSE06-D3(BJ)": 7.89}}, {"state": "the path's start", "is": "a minimum", "energy_eV": -0.59, "lengths_Å": {"Cl162–Hf30": 2.96, "Si161–F141": 3.81, "Si161–Cl162": 2.1}, "bonded_neighbours_Å": {"Hf30": "F134 2.03, F128 2.04, F117 2.05, F139 2.06, F109 2.07, Cl160 2.31, Cl162 2.96", "F141": "Hf21 1.89", "Si161": "Cl165 2.00, Cl163 2.00, Cl164 2.01, Cl162 2.10", "Cl162": "Si161 2.10, Hf30 2.96"}, "bader_charges_e": {"Hf30": 2.82, "F141": -0.69, "Si161": 3.03, "Cl162": -0.75, "sum over the atoms from the gas": 0.08}, "gap_eV": {"r²SCAN+rVV10": 4.56, "HSE06-D3(BJ)": 5.63}, "dipole_e_Å": 0.46}, {"state": "the saddle", "is": "a saddle", "energy_eV": 0.28, "lengths_Å": {"Cl162–Hf30": 2.66, "Si161–F141": 1.86, "Si161–Cl162": 2.38}, "angles_deg": {"Si161–Cl162–Hf30": 125, "Cl162–Si161–F141": 77}, "imaginary_wavenumber_per_cm": 74, "bonded_neighbours_Å": {"Hf30": "F117 2.06, F128 2.07, F134 2.07, F139 2.09, F109 2.10, Cl160 2.31, Cl162 2.66", "F141": "Si161 1.86, Hf21 2.05", "Si161": "F141 1.86, Cl164 2.02, Cl163 2.05, Cl165 2.05, Cl162 2.38", "Cl162": "Si161 2.38, Hf30 2.66"}, "bader_charges_e": {"Hf30": 2.8, "F141": -0.83, "Si161": 3.02, "Cl162": -0.68}, "gap_eV": {"r²SCAN+rVV10": 3.49, "HSE06-D3(BJ)": 4.59}, "dipole_e_Å": 0.07}, {"state": "the path's end", "is": "a minimum", "energy_eV": -0.53, "lengths_Å": {"Cl162–Hf30": 2.45, "Si161–F141": 1.66, "Si161–Cl162": 3.83}, "bonded_neighbours_Å": {"Hf30": "F117 2.07, F109 2.12, F139 2.13, F128 2.13, F134 2.14, Cl160 2.33, Cl162 2.45", "F141": "Si161 1.66, Hf21 2.20", "Si161": "F141 1.66, Cl165 1.99, Cl164 1.99, Cl163 2.00", "Cl162": "Hf30 2.45"}, "bader_charges_e": {"Hf30": 2.78, "F141": -0.86, "Si161": 3.12, "Cl162": -0.66}, "gap_eV": {"r²SCAN+rVV10": 3.99, "HSE06-D3(BJ)": 5.06}, "dipole_e_Å": 0.55}, {"state": "the surface after the step", "is": "a minimum", "lengths_Å": {"Cl162–Hf30": 2.62}, "bonded_neighbours_Å": {"Hf30": "F134 2.07, F117 2.07, F109 2.10, F139 2.12, F128 2.16, Cl160 2.30, Cl162 2.62", "Cl162": "Hf30 2.62, Hf21 2.76"}, "bader_charges_e": {"Hf30": 2.79, "Cl162": -0.66}, "gap_eV": {"r²SCAN+rVV10": 4.4, "HSE06-D3(BJ)": 5.48}, "band_edges_from_the_vacuum_eV": {"r²SCAN+rVV10": {"highest_filled": -9.17, "lowest_empty": -4.77}, "HSE06-D3(BJ)": {"highest_filled": -9.84, "lowest_empty": -4.36}}, "dipole_e_Å": 0.01, "other_bonds_since_the_reactants": "Hf21–Cl162 formed"}, {"state": "the leaving gas", "is": "a molecule of SiCl₃F", "lengths_Å": {"Si161–F141": 1.57}, "bonded_neighbours_Å": {"F141": "Si161 1.57", "Si161": "F141 1.57, Cl163 2.01, Cl165 2.01, Cl164 2.01"}, "bader_charges_e": {"F141": -0.86, "Si161": 3.14}, "homo_lumo_gap_eV": {"r²SCAN+rVV10": 7.46, "HSE06-D3(BJ)": 8.19}}]}, "structures": {"about": "Positions in Å of the reacting groups and the atoms that hold them, with the vacuum along +z. The minima and saddles are r²SCAN+rVV10's. The slab is periodic in its plane, so two bonded atoms may be printed a cell apart.", "the path's start": "Hf21 7.64 8.83 17.84; Hf30 4.24 6.52 17.84; F109 5.40 5.96 16.22; F117 3.91 4.51 18.11; F128 5.79 7.80 18.12; F134 3.54 8.28 17.12; F139 2.79 6.06 16.46; F141 8.24 7.97 19.41; Cl160 3.28 6.86 19.92; Si161 6.67 4.92 21.07; Cl162 6.63 5.20 18.99; Cl163 8.44 4.07 21.45; Cl164 6.49 6.72 21.92; Cl165 5.13 3.73 21.53", "the saddle": "Hf21 7.66 8.78 17.83; Hf30 4.29 6.50 17.84; F109 5.39 6.01 16.13; F117 3.83 4.51 18.08; F128 5.78 7.93 17.99; F134 3.55 8.28 17.07; F139 2.82 6.04 16.43; F141 8.10 7.28 19.16; Cl160 3.16 6.94 19.82; Si161 7.78 6.20 20.64; Cl162 6.35 5.27 18.97; Cl163 9.74 6.56 21.09; Cl164 6.52 7.49 21.54; Cl165 7.62 4.37 21.54", "the path's end": "Hf21 7.67 8.78 17.79; Hf30 4.35 6.44 17.87; F109 5.36 6.06 16.05; F117 3.67 4.50 18.16; F128 5.81 7.98 18.00; F134 3.58 8.28 17.09; F139 2.84 6.02 16.43; F141 8.46 7.48 19.38; Cl160 3.25 7.01 19.84; Si161 8.58 7.42 21.04; Cl162 6.31 5.30 18.81; Cl163 9.64 9.05 21.51; Cl164 6.73 7.46 21.75; Cl165 9.55 5.72 21.39"}, "run_times": ["search for low forms with the learned potential PET-MAD and D3(BJ), 4 runs (155 to 160 atoms): 1,530 to 5,680 s each on 16 vCPUs (AMD EPYC, Intel Xeon).", "r²SCAN+rVV10 relaxation, with the learned potential PET-MAD choosing the steps, 16 runs (160 to 165 atoms): 63 to 455 s each on 16 vCPUs (AMD EPYC, Intel Xeon).", "r²SCAN+rVV10 single point, with a search for lower electronic states, 19 runs (160 to 165 atoms): 143 to 522 s each on 16 vCPUs (AMD EPYC, AMD EPYC 9755, Intel Xeon).", "search for a molecule's low forms with the learned potential OrbMol-v2, 2 runs (5 atoms): 13 to 18 s each on 8 vCPUs (AMD EPYC).", "search for the step's paths with the learned potential PET-MAD and D3(BJ) (165 atoms): 9,325 s on 16 vCPUs (AMD EPYC).", "r²SCAN+rVV10 relaxation of a molecule in the DFT code, with the learned potential PET-MAD choosing the steps, 3 runs (5 atoms): 16 to 32 s each on 8 vCPUs (AMD EPYC).", "r²SCAN+rVV10 single point of a molecule in the DFT code, with a search for lower electronic states, 5 runs (5 atoms): 22 to 39 s each on 8 vCPUs (AMD EPYC).", "r²SCAN+rVV10 search for saddles and their ends in the DFT code, with the learned potential PET-MAD choosing the steps (165 atoms): 3,746 s on 16 vCPUs (Intel Xeon).", "rev-vdW-DF2 single point of a molecule in the DFT code, with a search for lower electronic states, 4 runs (5 atoms): 15 to 26 s each on 8 vCPUs (AMD EPYC).", "RPBE single point of a molecule in the DFT code, with a search for lower electronic states, 4 runs (5 atoms): 8 to 12 s each on 8 vCPUs (AMD EPYC).", "HSE06-D3(BJ) single point of a molecule in the DFT code, with a search for lower electronic states, 4 runs (5 atoms): 16 to 29 s each on 8 vCPUs (AMD EPYC).", "ωB97M-V single point of a molecule in the DFT code, with a search for lower electronic states, 4 runs (5 atoms): 55 to 99 s each on 8 vCPUs (AMD EPYC).", "rev-vdW-DF2 single point, with a search for lower electronic states, 4 runs (160 atoms): 73 to 221 s each on 16 vCPUs (AMD EPYC, Intel Xeon).", "RPBE single point, with a search for lower electronic states, 4 runs (160 atoms): 57 to 171 s each on 16 vCPUs (AMD EPYC, Intel Xeon).", "HSE06-D3(BJ) single point, with a search for lower electronic states (160 atoms): 25 s on one H100.", "ωB97M-V single point, with a search for lower electronic states (160 atoms): 72 s on one H100.", "rev-vdW-DF2 single points on 4 structures in the DFT code, with a search for lower electronic states (165 atoms): 610 s on 16 vCPUs (Intel Xeon).", "RPBE single points on 4 structures in the DFT code, with a search for lower electronic states (165 atoms): 555 s on 16 vCPUs (Intel Xeon).", "HSE06-D3(BJ) single points on 4 structures in the DFT code, with a search for lower electronic states (165 atoms): 116 s on one H100.", "ωB97M-V single points on 4 structures in the DFT code, with a search for lower electronic states (165 atoms): 343 s on one H100.", "r²SCAN+rVV10 force constants by finite differences in the DFT code, 5 runs (160 to 165 atoms): 1,231 to 3,377 s each on 16 vCPUs (Intel Xeon).", "r²SCAN+rVV10 force constants by finite differences in the DFT code, 2 runs (5 atoms): 74 to 100 s each on 8 vCPUs (AMD EPYC).", "search for bound states with the learned potential PET-MAD and D3(BJ) (165 atoms): 707 s on 16 vCPUs (AMD EPYC).", "search for low forms with the learned potential PET-MAD and D3(BJ), 2 runs (155 to 160 atoms): 3,051 to 3,122 s each on 32 vCPUs (AMD EPYC).", "HSE06-D3(BJ) single point, with a search for lower electronic states, 2 runs (160 atoms): 26 to 29 s each on one H200.", "ωB97M-V single point, with a search for lower electronic states, 2 runs (160 atoms): 72 to 73 s each on one H200.", "HSE06-D3(BJ) single point, with a search for lower electronic states (160 atoms): 1,745 s on 16 vCPUs (Intel Xeon).", "a run of the DFT code that needed more memory (160 atoms): 2,093 s on 16 vCPUs (Intel Xeon).", "ωB97M-V single point, with a search for lower electronic states (160 atoms): 1,854 s on 32 vCPUs (AMD EPYC).", "r²SCAN+rVV10 relaxation of a molecule in the DFT code, with the learned potential OrbMol-v2 choosing the steps, 2 runs (5 atoms): 16 to 17 s each on 16 vCPUs (AMD EPYC)."]}